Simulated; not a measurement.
{"formula": "Sn4As2P", "space_group": "I-42m", "property": "electric field gradients and quadrupole couplings", "method": {"name": "r²SCAN+rVV10", "program": "dft", "known_error": "In our tests on 74 crystals, 83 quadrupole couplings of various elements lay typically 10% from the measured ones, and within 25% four times in five, though small ones can be far off."}, "notes": ["The gradients are for atoms at rest. Vzz is the tensor's principal value of largest size. A coupling is the size of eQVzz/h, for the isotope's tabulated quadrupole moment Q (Stone, IAEA, INDC(NDS)-0833, 2021).", "Spin–orbit coupling is left out, which can move the gradients at and beside Sn. In our tests it moved some heavy elements' by next to nothing, and Bi's in Bi₂Se₃ by over half."], "caution": "Some of these results are doubtful; see the notes after them.", "structure": {"cell": {"a": 5.801, "c": 11.469}, "sites": [["Sn", "8i", 0.2114, 0.2114, 0.4013], ["As", "4d", 0, 0.5, 0.25], ["P", "2a", 0, 0, 0]], "relaxed_in": "r²SCAN+rVV10", "starting_structure": "a calculated one from the Alexandria database"}, "values": {"sites": {"Sn": {"Vzz_1e21_V_per_m2": -4.21, "asymmetry": 0.35}, "As": {"Vzz_1e21_V_per_m2": 5.25, "asymmetry": 0.0, "Vzz_axis": "along c", "isotope": "75As", "quadrupole_coupling_size_MHz": 39.5, "highest_NQR_line_MHz": 19.8}, "P": {"Vzz_1e21_V_per_m2": -3.61, "asymmetry": 0.0}}}, "ground_state": {"method": "r²SCAN+rVV10", "program": "dft", "energy_above_hull_meV_per_atom": 90, "magnetic_order": "none"}, "notes_on_the_results": {"notes": ["By Löwdin's projections, As's p orbital along the axis of Vzz holds 1.13 electrons, and the two across it 1.21 each on average. These counts move charge from anions to cations, so they compare only between sites with like neighbours, and to about 0.03 electron. In our tests an imbalance of under 0.2 electron followed the gradient poorly.", "At Sn and P, a coarser mesh of k-points may change the gradient by up to a quarter, or by 0.04 × 10²¹ V/m² where it is small."]}, "run_times": {"this_property": ["r²SCAN+rVV10 single point with electric field gradients, 2 runs (7 atoms): 15 s (972 k-points) and 16 s (2,025 k-points) on 16 vCPUs (AMD EPYC).", "r²SCAN+rVV10 single point (7 atoms, 432 k-points): 38 s on 4 vCPUs (AMD EPYC).", "Together these used 11 vCPU-minutes."]}}